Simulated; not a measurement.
{"step": "C2H5* → C2H4* + H*", "face": "Ir(211)", "about": "Part of a network of reactions for the thermal atomic layer deposition of Ir on itself. The slab was cut from the crystal at rev-vdW-DF2's lattice (a = 3.859 Å), and is 8.5 Å thick, with its lowest 50% of atoms held. It has (111) terraces three atoms wide, between (100) steps. In rev-vdW-DF2's tests of this slab with Cl, CO and an adatom, a finer k-mesh than the energies' moved an energy of adsorption by up to 0.008 eV (0.4%), a wider cell (where the site was the same) by 0.009 eV (0.5%), and more held layers by 0.02 eV (1.2%), where the percentages are of those energies' mean size.", "method": "Plane-wave PAW DFT in our DFT code. rev-vdW-DF2 made the structures and vibrations, from starts that learned potentials proposed, and r²SCAN+rVV10, optB88-vdW and RPBE are single points on those structures. optB88-vdW is close kin to rev-vdW-DF2, so their agreement shows little, and RPBE has no dispersion, so it binds large fragments too weakly. A star marks what is adsorbed. Each fragment is alone in its cell on a clean face, where a film that grows is crowded and rough. Energies are electronic, with no zero-point energy unless they say so. The slab is Ir72, with its lowest 36 atoms held, in a cell of 1.09 nm² by 25 Å, with a dipole correction. Its k-mesh is 2×2 shifted for structures and 3×3 shifted for energies, which are extrapolated from a Gaussian smearing of 0.2 eV. Each energy had a search for lower electronic states. rev-vdW-DF2's also tested for a magnet, and the other methods have spin only where it found one. Wavenumbers are with the slab held still, so by the reduced mass the stretch of a bond to one of its atoms is too low, by up to about half where that atom is much the lighter. Reactants and products are each at their lowest found, and apart, from runs that aren't among those timed here. Atoms count as bonded within 1.22 times the sum of their covalent radii plus 0.1 Å, and hollows of different stacking aren't told apart.", "search": "The learned potential PET-MAD began 18 scans and 40 guesses with the bonds half made, and refined the lowest, which it also tried at 24 other places. Another learned potential climbed from 32 copies of the lowest tops. DFT tried 4 of the lowest paths, and a lower one may exist. Moves between sites and conformers are taken to be faster than the step. One calculator jumped between all these structures, which is the likely cause of any warning on its trajectory's energy.", "known_errors": ["Against 15 barriers of small molecules on Ru, Rh, Ir and NiAl, derived from measurements (three are those of functionals that match molecular beams, one of them RPBE), the mean absolute error was 0.41 eV (46% of the mean size) in rev-vdW-DF2, 0.50 (55%) in r²SCAN+rVV10, 0.35 (39%) in optB88-vdW and 0.16 (18%) in RPBE. On average rev-vdW-DF2 put the 7 from the gas 0.56 eV (77%) too low, the 5 splittings on the surface 0.29 eV (31%) too low and the 3 recombinations 0.28 eV (22%) too high. In rev-vdW-DF2, 29 differences between them of over 0.2 eV (0.87 on average) were 58% off, and 86% had the right sign. So rev-vdW-DF2 missed our pass mark (0.2 eV and 25%, with differences under 50% off and 85% right in sign). RPBE met it. Trends between faces are barely tested. No measured case had a halogen, a precursor or a large ligand, or was on Mo or a silicide.", "A random 162 steps were searched again on PET-MAD alone, about three times as hard and from another seed. In rev-vdW-DF2 its top was over 0.1 eV lower (about 14% of a typical barrier) in 24, and that much higher in 11. Only 10 of the lower ones were converged saddles that lead to the products, and those were at most 0.5 eV lower.", "As a test of the program alone, VASP made r²SCAN+rVV10 single points on the same structures for 1099 steps of smaller fragments without spin. Its barriers differed from our DFT code's by a mean 0.004 eV (0.6% of their mean size), and by at most 0.03."], "outcome": "The top is a saddle that was converged on DFT's forces, with a negative curvature along its mode. DFT relaxations from its two sides gave the structures before and after it. Those could stop at 0.05 eV/Å, so either may be a shelf and no true minimum.", "top_above_the_reactants_eV": {"rev-vdW-DF2": 0.31, "r²SCAN+rVV10": 0.33, "optB88-vdW": 0.35, "RPBE": 0.37, "range": "0.06 eV, 18% of their mean size (0.04 eV without RPBE)"}, "reaction_energy_eV": {"rev-vdW-DF2": -0.71, "r²SCAN+rVV10": -0.77, "optB88-vdW": -0.67, "RPBE": -0.59, "range": "0.18 eV, 26% of their mean size (0.10 eV without RPBE)", "signs": "agree"}, "rates": {"about": "By transition-state theory, at kT/h over the highest in free energy of the top and the two sides, with no tunnelling, diffusion or count of equivalent paths. Where two fragments meet, a constant is per site, and is to be multiplied by both coverages. The adsorbate's atoms vibrate harmonically on a rigid slab, with imaginary modes and those under 50 cm⁻¹ raised to that, which understates the entropy of what is loosely bound.", "°C": [200, 300, 400], "forward": {"rev-vdW-DF2_zero_point_change_to_the_top_eV": -0.09, "rev-vdW-DF2_prefactor_over_the_top_at_300_°C_per_s": "7.2e+12", "log10_rate_constant_per_s": {"rev-vdW-DF2": [10.4, 10.9, 11.3], "r²SCAN+rVV10": [10.3, 10.8, 11.1], "optB88-vdW": [10.0, 10.6, 11.0], "RPBE": [9.9, 10.4, 10.9], "range": [0.5, 0.5, 0.4], "range_without_RPBE": [0.4, 0.3, 0.3]}}, "backward": {"rev-vdW-DF2_zero_point_change_to_the_top_eV": 0.0, "rev-vdW-DF2_prefactor_over_the_top_at_300_°C_per_s": "1.9e+13", "log10_rate_constant_per_s": {"rev-vdW-DF2": [2.4, 4.3, 5.7], "r²SCAN+rVV10": [1.6, 3.7, 5.1], "optB88-vdW": [2.3, 4.3, 5.7], "RPBE": [3.1, 4.9, 6.2], "range": [1.5, 1.2, 1.1], "range_without_RPBE": [0.8, 0.6, 0.6]}}}, "in_rev-vdW-DF2": {"apart": {"C2H5*": "C to 2 Ir; H to 1 Ir", "C2H4*": "C to 1 Ir (×2)", "H*": "H to 2 Ir"}, "along_the_path": {"before": {"eV_against_the_top_on_the_structures_mesh": -0.22, "parting_C4–H5_Å": 1.16, "bonded": "C to 1 Ir; H to 1 Ir"}, "top": {"eV_against_the_top_on_the_structures_mesh": 0.0, "parting_C4–H5_Å": 1.48, "bonded": "C to 1 Ir (×2); H to 1 Ir"}, "after": {"eV_against_the_top_on_the_structures_mesh": -0.88, "parting_C4–H5_Å": 2.46, "bonded": "C to 1 Ir (×2); H to 2 Ir"}}, "at_the_top": {"bonds_to_the_slab_Å": {"C1–Ir(s)": [2.1], "C4–Ir(s)": [2.29], "H5–Ir(s)": [1.65]}, "own_bonds_Å": {"C1–H2": 1.1, "C1–H3": 1.1, "C1–C4": 1.5, "C4–H6": 1.1, "C4–H7": 1.1}, "bader_charge_e": -0.02, "bader_charges_e": {"C1": -0.12, "H2": 0.04, "H3": 0.04, "C4": -0.1, "H5": 0.03, "H6": 0.05, "H7": 0.05}, "work_function_eV": {"clean": 5.53, "with_it": 4.89}, "d_band_centre_of_the_bonded_atoms_when_clean_eV": -1.9, "largest_move_of_a_slab_atom_Å": 0.09, "wavenumbers_cm-1": "807i 66 122 139 272 440 546 573 777 984 1002 1018 1149 1195 1362 1395 2020 2913 2932 3000 3038", "structure_Å": "C1 0.00 0.00 1.92; H2 0.90 0.63 1.96; H3 0.11 -0.87 2.59; C4 -1.27 0.75 2.21; H5 -1.96 1.78 1.41; H6 -1.09 1.65 2.82; H7 -2.05 0.15 2.68; Ir(s) -0.05 -0.93 0.05; Ir(s) -2.10 0.83 0.08"}}, "run_times": ["a search for a fragment's poses with the learned potential PET-MAD (79 atoms): 179 s on 16 vCPUs (AMD EPYC).", "a search for a step's saddles with the learned potential PET-MAD (79 atoms): 743 s on 16 vCPUs (AMD EPYC).", "rev-vdW-DF2 search for a saddle and its ends in our DFT code, with the learned potential PET-MAD choosing the steps, 2 runs (79 atoms): 720 to 1,017 s each on 16 vCPUs (AMD EPYC, Intel Xeon).", "rev-vdW-DF2 relaxation of a slab in our DFT code (72 atoms): 37 s on 16 vCPUs (AMD EPYC).", "rev-vdW-DF2 single point on a slab in our DFT code, with a search for lower electronic states, 3 runs (72 to 79 atoms): 23 to 928 s each on 16 vCPUs (AMD EPYC).", "r²SCAN+rVV10 single point on a slab in our DFT code, with a search for lower electronic states, 2 runs (72 to 79 atoms): 120 to 201 s each on 16 vCPUs (AMD EPYC).", "optB88-vdW single point on a slab in our DFT code, with a search for lower electronic states, 2 runs (72 to 79 atoms): 48 to 79 s each on 16 vCPUs (AMD EPYC).", "RPBE single point on a slab in our DFT code, with a search for lower electronic states, 2 runs (72 to 79 atoms): 37 to 50 s each on 16 vCPUs (AMD EPYC).", "searches for saddles and their ends with a learned potential, and not DFT (79 atoms): 19 s on one shared H100.", "rev-vdW-DF2 force constants of an adsorbate by finite differences in our DFT code, 2 runs (79 atoms): 385 to 485 s each on 16 vCPUs (AMD EPYC, Intel Xeon)."]}